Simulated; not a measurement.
{"formula": "HfTi2NiPd3As4", "space_group": "Pm", "property": "band gap", "method": {"name": "HSE06, without phonons or spin–orbit coupling, but for the values that name the coupling", "program": "dft", "known_error": "In our tests HSE06 closed several narrow gaps, of up to 0.3 eV, and an optical one of 0.75 eV. A zero can also be false where the real crystal has a lower symmetry."}, "values": {"band_gap_eV": 0.0, "band_gap_with_spin_orbit_eV": 0.0}, "structure": {"cell": {"a": 6.344, "b": 3.818, "c": 7.488, "beta": 90.5}, "sites": [["Hf", "1a", 0, 0, 0], ["Ti", "1b", 0.0796, 0.5, 0.3708], ["Ti", "1b", 0.5754, 0.5, 0.5088], ["Ni", "1b", 0.6903, 0.5, 0.1335], ["Pd", "1a", 0.4018, 0, 0.2463], ["Pd", "1a", 0.8898, 0, 0.6272], ["Pd", "1b", 0.1711, 0.5, 0.7478], ["As", "1a", 0.307, 0, 0.5651], ["As", "1a", 0.7928, 0, 0.3089], ["As", "1b", 0.2988, 0.5, 0.0622], ["As", "1b", 0.744, 0.5, 0.8217]], "relaxed_in": "r²SCAN", "starting_structure": "a calculated one from the Open Quantum Materials Database"}, "ground_state": {"method": "r²SCAN", "program": "dft", "energy_above_hull_meV_per_atom": 36, "band_gap_eV": 0.0, "band_gap_with_spin_orbit_eV": 0.0, "magnetic_order": "none"}, "notes_on_the_results": {"notes": ["The valence and conduction bands overlap, by at least 0.37 eV.", "When HSE06 is made self-consistent with spin–orbit coupling, any gap is still under 0.05 eV."]}, "run_times": {"this_property": ["HSE06 single point with band energies (11 atoms, 105 k-points, bands at 18 k-points): 47 s on 16 vCPUs (AMD EPYC).", "HSE06+SOC single point with band energies (11 atoms, 105 k-points, bands at 4 k-points): 4.5 min on 32 vCPUs (AMD EPYC).", "Together these used 2.6 vCPU-hours."]}}